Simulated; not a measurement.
{"formula": "Sr2CdGe2OS6", "space_group": "P-42_1m", "property": "relaxed structure and ground state", "method": {"name": "PBEsol", "program": "dft", "in_general": "The crystal is relaxed with density functional theory in a plane-wave PAW code, using PBEsol, a GGA functional, with spin. DFT starts from a learned potential's guess (PET-MAD or PET-OMat) where that lies near the starting structure, and from the starting structure too where the guess goes far. A few collinear magnetic orders are tried wherever a moment survives, and the relaxation keeps the starting symmetry unless such an order lowers it. All this is at 0 K, for perfectly ordered crystals, without zero-point energy, spin–orbit coupling, a Hubbard U or long-range dispersion forces."}, "structure": {"cell": {"a": 9.594, "c": 6.145}, "sites": [["Sr", "4e", 0.1543, 0.6543, 0.489], ["Cd", "2a", 0, 0, 0], ["Ge", "4e", 0.3749, 0.8749, 0.0946], ["O", "2c", 0, 0.5, 0.783], ["S", "4e", 0.3658, 0.8658, 0.7438], ["S", "8f", 0.0634, 0.1824, 0.7297]], "relaxed_in": "PBEsol", "starting_structure": "a measured one from the Crystallography Open Database", "before_relaxation": {"space_group": "P-42_1m", "cell": {"a": 9.608, "c": 6.208}, "sites": [["Sr", "4e", 0.1563, 0.6563, 0.4885], ["Cd", "2a", 0, 0, 0], ["Ge", "4e", 0.3757, 0.8757, 0.0952], ["O", "2c", 0, 0.5, 0.7896], ["S", "4e", 0.3658, 0.8658, 0.75], ["S", "8f", 0.0624, 0.1842, 0.734]]}}, "values": {"volume_Å3_per_atom": 23.57, "density_g_per_cm3": 3.76, "formation_energy_eV_per_atom": -1.254, "band_gap_eV": 2.3, "least_direct_gap_eV": 2.38, "magnetic_order": "none"}, "measured": ["The calculation began from the structure of COD 7245028 (Tian et al., RSC Advances, 2022, doi:10.1039/D2RA02605H)."], "notes_on_the_results": {"notes": ["Relaxed Sr₂CdGe₂OS₆: space group P-42_1m, 24 atoms in the primitive cell, 23.57 Å³ per atom, 3.76 g/cm³", "Neighbours: Sr has 1 O at 2.77 Å and 7 S at 3.00 to 3.27 Å. Cd has 4 S at 2.49 Å [CdS₄ tetrahedron, angles 96 to 116°]. Ge has 1 O at 1.86 Å and 3 S (1 at 2.16 and 2 at 2.22 Å) [GeOS₃ tetrahedron, angles 100 to 118°]. O has 2 Ge at 1.86 Å (132° apart) and 2 Sr at 2.77 Å. S1 has 1 Ge at 2.16 Å and 3 Sr (2 at 3.12 and 1 at 3.27 Å). S2 has 1 Ge at 2.22 Å, 1 Cd at 2.49 Å (Ge–S–Cd 109°) and 2 Sr at 3.00 and 3.04 Å. The shortest Ge–Ge distance is 3.39 Å, Sr–Ge 3.72 Å and Cd–Ge 3.84 Å.", "Formation energy: −1.254 eV per atom, from fcc Sr (space group Fm-3m), hcp Cd (space group P6_3/mmc), Ge (space group Fd-3m), O₂ molecules and orthorhombic S₈ (space group Fddd).", "Magnetism: no moments survive from a start with parallel spins.", "Band gap (PBEsol): 2.30 eV, indirect, from Z to Γ. The least direct gap is 2.38 eV, at Γ."]}, "run_times": {"this_calculation": ["The learned potential PET-MAD, first guess at the structure, which DFT may not use (24 atoms): 12 s on 4 vCPUs (AMD EPYC).", "PBEsol single point, 2 runs (24 atoms): 22 s (72 k-points) and 26 s (16 k-points, spin-polarised) on 4 vCPUs.", "PBEsol relaxation (24 atoms, 16 k-points, 6 steps): 19 s on 4 vCPUs (AMD EPYC).", "PBEsol single point with band energies (24 atoms, 16 k-points, bands at 36 k-points): 12 s on 16 vCPUs (AMD EPYC).", "PBEsol single point with band energies (24 atoms, 16 k-points, bands at 23 k-points): 24 s on 4 vCPUs (AMD EPYC).", "Together these used 10 vCPU-minutes."]}}